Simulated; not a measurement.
{"material": "amorphous Tm₀.₇La₀.₃O₁.₅ on GaN", "family": "amorphous insulators on GaN and silicon carbide", "design": {"channel": "GaN", "host": "Tm", "guest": "La", "share": 0.3, "nitrogen": 0}, "what": "one periodic stack of amorphous Tm₀.₇La₀.₃O₁.₅ and GaN(0001), with two interfaces", "formula": "Ga120La12Tm28H18N120O69", "method": "Quenched from the melt with the learned potential PET-MAD, and partly relaxed in r²SCAN (our DFT code) with the channel's inner planes held. The barriers use this stack's line-up, HSE06 edges for the channel, and dielectric-dependent PBE0 edges for the vibrating glass. The channel is two mirrored halves, whose backs are capped with hydrogen and face each other across a gap.", "check_against_measurements": {"summary": "Barriers for holes were compared with 18 photoemission values from three groups, mostly of simple oxides on GaN. A change of insulator within one group's values was 0.63 eV off, against 1.03 eV for predicting no change, but among the metal oxides alone it was hardly better than predicting no change. Barriers for electrons failed the same check (1.6 eV off, no better than no change), and oxynitrides, the interface's own dipole and the other properties are unchecked.", "properties": {"barrier for holes": {"bar": "missed, with an error in a change of 0.63 eV, where 0.5 was allowed and predicting no change gives 1.03", "least_change_taken_as_resolved": "0.65 eV"}}, "failed": {"barrier for electrons": "an error in a change of 1.63 eV, against a bar of 0.50 and 1.60 for predicting no change"}}, "known_limit": "Against 12 measured cases on GaN and SiC, ten of this method's conduction edges were within about 0.8 eV, as often high as low. MgO's was about 3 eV too low, and that of an oxide of Al and Ti 1.5 eV too high. So a change in the barrier for electrons between insulators was no better than predicting none. Where our DFT code holds a lanthanide's 4f shell in the core, it uses pslibrary's PAW files with an added f projector. That projector was set by agreement with VASP, so a repeat in VASP isn't wholly independent.", "caveats": ["The learned potential treated Tm as Lu. DFT has Tm with its 4f shell in the core, so the edges leave out any 4f levels.", "By our own rule, a cell is partly crystallised if its cations' strongest Bragg peak is over half a perfect crystal's. Glassy ones have 0.15 to 0.4 of it, and some lie between.", "The hybrid's gaps of these glasses can miss those of real films by about 2 eV either way. Silica's is 9.9 eV against a measured 8.9 (Afanas'ev and Stesmans, 2000), and MgO's barriers on GaN are 2.3 eV for holes and 0.1 for electrons, against a measured 1.2 and 2.8 (Supardan and colleagues, 2019)."], "quench_ps": 14.1, "partly_crystallised": false, "strongest_bragg_peak_of_the_cations": 0.388, "barriers_ev": {"electrons": 1.134, "holes": 1.162}, "r2scan_gap_at_one_k_point_ev": 2.288, "largest_force_left_ev_angstrom": 0.111, "structure_from_learned_potential": {"lattice_angstrom": [[9.567, 5.524, 0.0], [-9.567, 5.524, 0.0], [0.0, 0.0, 45.367]], "sites_fractional": [["Ga", 0.9816, 0.4865, 0.6217], ["Ga", 0.1635, 0.8319, 0.6183], ["Ga", 0.9976, 0.9946, 0.6188], ["Ga", 0.1624, 0.3312, 0.6166], ["Ga", 0.3376, 0.6635, 0.6161], ["Ga", 0.3263, 0.1705, 0.6187], ["Ga", 0.5011, 0.5015, 0.6199], ["Ga", 0.6678, 0.8524, 0.614], ["Ga", 0.4912, 0.9938, 0.6203], ["Ga", 0.6545, 0.3185, 0.619], ["Ga", 0.8255, 0.6663, 0.6193], ["Ga", 0.83, 0.1574, 0.6112], ["N", 0.1597, 0.6573, 0.6073], ["N", 0.3299, 0.002, 0.6051], ["N", 0.1595, 0.1633, 0.6034], ["N", 0.3331, 0.4956, 0.6036], ["N", 0.4936, 0.8353, 0.6021], ["N", 0.4967, 0.3337, 0.6047], ["N", 0.6621, 0.6748, 0.6053], ["N", 0.8419, 0.0008, 0.6003], ["N", 0.6614, 0.1572, 0.6041], ["N", 0.8204, 0.4946, 0.6055], ["N", 0.9962, 0.8276, 0.6045], ["N", 0.9941, 0.3309, 0.6038], ["Ga", 0.1651, 0.6651, 0.5622], ["Ga", 0.3332, 0.0006, 0.5617], ["Ga", 0.1657, 0.1657, 0.561], ["Ga", 0.3343, 0.4993, 0.5608], ["Ga", 0.4988, 0.8342, 0.56], ["Ga", 0.4993, 0.3336, 0.5616], ["Ga", 0.666, 0.6669, 0.5616], ["Ga", 0.8353, 0.9995, 0.5585], ["Ga", 0.6644, 0.1655, 0.5605], ["Ga", 0.8317, 0.4994, 0.5621], ["Ga", 0.9994, 0.8326, 0.5614], ["Ga", 0.0007, 0.3348, 0.5605], ["N", 0.0, 0.5, 0.5471], ["N", 0.1667, 0.8333, 0.5471], ["N", 0.0, 0.0, 0.5471], ["N", 0.1667, 0.3333, 0.5471], ["N", 0.3333, 0.6667, 0.5471], ["N", 0.3333, 0.1667, 0.5471], ["N", 0.5, 0.5, 0.5471], ["N", 0.6667, 0.8333, 0.5471], ["N", 0.5, 0.0, 0.5471], ["N", 0.6667, 0.3333, 0.5471], ["N", 0.8333, 0.6667, 0.5471], ["N", 0.8333, 0.1667, 0.5471], ["Ga", 0.0, 0.5, 0.504], ["Ga", 0.1667, 0.8333, 0.504], ["Ga", 0.0, 0.0, 0.504], ["Ga", 0.1667, 0.3333, 0.504], ["Ga", 0.3333, 0.6667, 0.504], ["Ga", 0.3333, 0.1667, 0.504], ["Ga", 0.5, 0.5, 0.504], ["Ga", 0.6667, 0.8333, 0.504], ["Ga", 0.5, 0.0, 0.504], ["Ga", 0.6667, 0.3333, 0.504], ["Ga", 0.8333, 0.6667, 0.504], ["Ga", 0.8333, 0.1667, 0.504], ["N", 0.1667, 0.6667, 0.4899], ["N", 0.3333, 1.0, 0.4899], ["N", 0.1667, 0.1667, 0.4899], ["N", 0.3333, 0.5, 0.4899], ["N", 0.5, 0.8333, 0.4899], ["N", 0.5, 0.3333, 0.4899], ["N", 0.6667, 0.6667, 0.4899], ["N", 0.8333, 1.0, 0.4899], ["N", 0.6667, 0.1667, 0.4899], ["N", 0.8333, 0.5, 0.4899], ["N", 0.0, 0.8333, 0.4899], ["N", 1.0, 0.3333, 0.4899], ["Ga", 0.1667, 0.6667, 0.4467], ["Ga", 0.3333, 1.0, 0.4467], ["Ga", 0.1667, 0.1667, 0.4467], ["Ga", 0.3333, 0.5, 0.4467], ["Ga", 0.5, 0.8333, 0.4467], ["Ga", 0.5, 0.3333, 0.4467], ["Ga", 0.6667, 0.6667, 0.4467], ["Ga", 0.8333, 1.0, 0.4467], ["Ga", 0.6667, 0.1667, 0.4467], ["Ga", 0.8333, 0.5, 0.4467], ["Ga", 0.0, 0.8333, 0.4467], ["Ga", 1.0, 0.3333, 0.4467], ["N", 0.0, 0.5, 0.4326], ["N", 0.1667, 0.8333, 0.4326], ["N", 0.0, 0.0, 0.4326], ["N", 0.1667, 0.3333, 0.4326], ["N", 0.3333, 0.6667, 0.4326], ["N", 0.3333, 0.1667, 0.4326], ["N", 0.5, 0.5, 0.4326], ["N", 0.6667, 0.8333, 0.4326], ["N", 0.5, 0.0, 0.4326], ["N", 0.6667, 0.3333, 0.4326], ["N", 0.8333, 0.6667, 0.4326], ["N", 0.8333, 0.1667, 0.4326], ["Ga", 0.0, 0.5, 0.3895], ["Ga", 0.1667, 0.8333, 0.3895], ["Ga", 0.0, 0.0, 0.3895], ["Ga", 0.1667, 0.3333, 0.3895], ["Ga", 0.3333, 0.6667, 0.3895], ["Ga", 0.3333, 0.1667, 0.3895], ["Ga", 0.5, 0.5, 0.3895], ["Ga", 0.6667, 0.8333, 0.3895], ["Ga", 0.5, 0.0, 0.3895], ["Ga", 0.6667, 0.3333, 0.3895], ["Ga", 0.8333, 0.6667, 0.3895], ["Ga", 0.8333, 0.1667, 0.3895], ["N", 0.1667, 0.6667, 0.3754], ["N", 0.3333, 1.0, 0.3754], ["N", 0.1667, 0.1667, 0.3754], ["N", 0.3333, 0.5, 0.3754], ["N", 0.5, 0.8333, 0.3754], ["N", 0.5, 0.3333, 0.3754], ["N", 0.6667, 0.6667, 0.3754], ["N", 0.8333, 1.0, 0.3754], ["N", 0.6667, 0.1667, 0.3754], ["N", 0.8333, 0.5, 0.3754], ["N", 0.0, 0.8333, 0.3754], ["N", 1.0, 0.3333, 0.3754], ["H", 0.3333, 1.0, 0.3529], ["H", 0.1667, 0.1667, 0.3529], ["H", 0.3333, 0.5, 0.3529], ["H", 0.5, 0.8333, 0.3529], ["H", 0.6667, 0.6667, 0.3529], ["H", 0.6667, 0.1667, 0.3529], ["H", 0.8333, 0.5, 0.3529], ["H", 0.0, 0.8333, 0.3529], ["H", 1.0, 0.3333, 0.3529], ["Ga", 0.0047, 0.4993, 0.9995], ["Ga", 0.1683, 0.8327, 0.9974], ["Ga", 0.0051, 0.9987, 0.0007], ["Ga", 0.1694, 0.337, 0.0017], ["Ga", 0.3388, 0.668, 0.9984], ["Ga", 0.3345, 0.1671, 0.0088], ["Ga", 0.4979, 0.4972, 0.0033], ["Ga", 0.6748, 0.8236, 0.9983], ["Ga", 0.5037, 0.0076, 0.9988], ["Ga", 0.6706, 0.3412, 0.9976], ["Ga", 0.845, 0.6682, 0.0021], ["Ga", 0.8355, 0.1625, 0.999], ["N", 0.1721, 0.6696, 0.0131], ["N", 0.3336, 0.9981, 0.0139], ["N", 0.1686, 0.1688, 0.0155], ["N", 0.3343, 0.5031, 0.0156], ["N", 0.5083, 0.8379, 0.0114], ["N", 0.5033, 0.3314, 0.0154], ["N", 0.6713, 0.661, 0.0151], ["N", 0.8354, 0.9959, 0.0135], ["N", 0.6714, 0.1724, 0.0125], ["N", 0.8383, 0.4983, 0.0146], ["N", 0.009, 0.8364, 0.0152], ["N", 0.9993, 0.33, 0.0144], ["Ga", 0.1673, 0.6669, 0.0564], ["Ga", 0.333, 0.9969, 0.0579], ["Ga", 0.165, 0.1669, 0.0587], ["Ga", 0.333, 0.501, 0.058], ["Ga", 0.5014, 0.8337, 0.0559], ["Ga", 0.5029, 0.3348, 0.0586], ["Ga", 0.668, 0.6671, 0.0577], ["Ga", 0.833, 0.9994, 0.0568], ["Ga", 0.6678, 0.1681, 0.0562], ["Ga", 0.8341, 0.4993, 0.0572], ["Ga", 0.0017, 0.8338, 0.0576], ["Ga", 0.9991, 0.333, 0.0572], ["N", 0.0, 0.5, 0.0714], ["N", 0.1667, 0.8333, 0.0714], ["N", 0.0, 0.0, 0.0714], ["N", 0.1667, 0.3333, 0.0714], ["N", 0.3333, 0.6667, 0.0714], ["N", 0.3333, 0.1667, 0.0714], ["N", 0.5, 0.5, 0.0714], ["N", 0.6667, 0.8333, 0.0714], ["N", 0.5, 0.0, 0.0714], ["N", 0.6667, 0.3333, 0.0714], ["N", 0.8333, 0.6667, 0.0714], ["N", 0.8333, 0.1667, 0.0714], ["Ga", 0.0, 0.5, 0.1145], ["Ga", 0.1667, 0.8333, 0.1145], ["Ga", 0.0, 0.0, 0.1145], ["Ga", 0.1667, 0.3333, 0.1145], ["Ga", 0.3333, 0.6667, 0.1145], ["Ga", 0.3333, 0.1667, 0.1145], ["Ga", 0.5, 0.5, 0.1145], ["Ga", 0.6667, 0.8333, 0.1145], ["Ga", 0.5, 0.0, 0.1145], ["Ga", 0.6667, 0.3333, 0.1145], ["Ga", 0.8333, 0.6667, 0.1145], ["Ga", 0.8333, 0.1667, 0.1145], ["N", 0.1667, 0.6667, 0.1286], ["N", 0.3333, 1.0, 0.1286], ["N", 0.1667, 0.1667, 0.1286], ["N", 0.3333, 0.5, 0.1286], ["N", 0.5, 0.8333, 0.1286], ["N", 0.5, 0.3333, 0.1286], ["N", 0.6667, 0.6667, 0.1286], ["N", 0.8333, 1.0, 0.1286], ["N", 0.6667, 0.1667, 0.1286], ["N", 0.8333, 0.5, 0.1286], ["N", 0.0, 0.8333, 0.1286], ["N", 1.0, 0.3333, 0.1286], ["Ga", 0.1667, 0.6667, 0.1717], ["Ga", 0.3333, 1.0, 0.1717], ["Ga", 0.1667, 0.1667, 0.1717], ["Ga", 0.3333, 0.5, 0.1717], ["Ga", 0.5, 0.8333, 0.1717], ["Ga", 0.5, 0.3333, 0.1717], ["Ga", 0.6667, 0.6667, 0.1717], ["Ga", 0.8333, 1.0, 0.1717], ["Ga", 0.6667, 0.1667, 0.1717], ["Ga", 0.8333, 0.5, 0.1717], ["Ga", 0.0, 0.8333, 0.1717], ["Ga", 1.0, 0.3333, 0.1717], ["N", 0.0, 0.5, 0.1859], ["N", 0.1667, 0.8333, 0.1859], ["N", 0.0, 0.0, 0.1859], ["N", 0.1667, 0.3333, 0.1859], ["N", 0.3333, 0.6667, 0.1859], ["N", 0.3333, 0.1667, 0.1859], ["N", 0.5, 0.5, 0.1859], ["N", 0.6667, 0.8333, 0.1859], ["N", 0.5, 0.0, 0.1859], ["N", 0.6667, 0.3333, 0.1859], ["N", 0.8333, 0.6667, 0.1859], ["N", 0.8333, 0.1667, 0.1859], ["Ga", 0.0, 0.5, 0.229], ["Ga", 0.1667, 0.8333, 0.229], ["Ga", 0.0, 0.0, 0.229], ["Ga", 0.1667, 0.3333, 0.229], ["Ga", 0.3333, 0.6667, 0.229], ["Ga", 0.3333, 0.1667, 0.229], ["Ga", 0.5, 0.5, 0.229], ["Ga", 0.6667, 0.8333, 0.229], ["Ga", 0.5, 0.0, 0.229], ["Ga", 0.6667, 0.3333, 0.229], ["Ga", 0.8333, 0.6667, 0.229], ["Ga", 0.8333, 0.1667, 0.229], ["N", 0.1667, 0.6667, 0.2431], ["N", 0.3333, 1.0, 0.2431], ["N", 0.1667, 0.1667, 0.2431], ["N", 0.3333, 0.5, 0.2431], ["N", 0.5, 0.8333, 0.2431], ["N", 0.5, 0.3333, 0.2431], ["N", 0.6667, 0.6667, 0.2431], ["N", 0.8333, 1.0, 0.2431], ["N", 0.6667, 0.1667, 0.2431], ["N", 0.8333, 0.5, 0.2431], ["N", 0.0, 0.8333, 0.2431], ["N", 1.0, 0.3333, 0.2431], ["H", 0.3333, 1.0, 0.2656], ["H", 0.1667, 0.1667, 0.2656], ["H", 0.3333, 0.5, 0.2656], ["H", 0.5, 0.8333, 0.2656], ["H", 0.6667, 0.6667, 0.2656], ["H", 0.6667, 0.1667, 0.2656], ["H", 0.8333, 0.5, 0.2656], ["H", 0.0, 0.8333, 0.2656], ["H", 1.0, 0.3333, 0.2656], ["La", 0.8517, 0.0307, 0.7431], ["Tm", 0.6224, 0.197, 0.7549], ["O", 0.2408, 0.2766, 0.9027], ["Tm", 0.1528, 0.0719, 0.8766], ["O", 0.4448, 0.9949, 0.7709], ["La", 0.6468, 0.7744, 0.6802], ["O", 0.1555, 0.3611, 0.7925], ["O", 0.3425, 0.6586, 0.9577], ["O", 0.9605, 0.9997, 0.9015], ["Tm", 0.3616, 0.0698, 0.6845], ["O", 0.8934, 0.3883, 0.8484], ["O", 0.5257, 0.5447, 0.9046], ["Tm", 0.4353, 0.3631, 0.8779], ["O", 0.0429, 0.209, 0.8473], ["O", 0.676, 0.3561, 0.788], ["O", 0.7027, 0.9613, 0.6493], ["O", 0.257, 0.3388, 0.7171], ["O", 0.0873, 0.8092, 0.7731], ["O", 0.6834, 0.7888, 0.9581], ["O", 0.5166, 0.6571, 0.8407], ["O", 0.6559, 0.4771, 0.8553], ["Tm", 0.9603, 0.4039, 0.703], ["O", 0.6014, 0.2452, 0.6574], ["O", 0.3752, 0.8483, 0.9088], ["Tm", 0.4062, 0.3269, 0.7439], ["O", 0.8363, 0.1465, 0.9578], ["Tm", 0.8455, 0.069, 0.8736], ["O", 0.9897, 0.436, 0.7552], ["O", 0.8726, 0.681, 0.9624], ["O", 0.9121, 0.4275, 0.6589], ["La", 0.2203, 0.4997, 0.75], ["Tm", 0.6853, 0.7025, 0.8736], ["Tm", 0.3309, 0.4901, 0.6817], ["O", 0.971, 0.0338, 0.787], ["Tm", 0.6754, 0.578, 0.9422], ["O", 0.1728, 0.333, 0.9617], ["Tm", 0.2583, 0.9886, 0.7512], ["O", 0.7354, 0.2757, 0.7131], ["O", 0.516, 0.5101, 0.6613], ["La", 0.2266, 0.795, 0.8158], ["O", 0.1619, 0.0265, 0.7113], ["La", 0.9173, 0.2801, 0.8068], ["O", 0.8236, 0.6725, 0.9017], ["La", 0.8872, 0.5714, 0.7622], ["O", 0.4433, 0.9008, 0.8417], ["O", 0.7616, 0.1353, 0.7715], ["La", 0.6043, 0.9228, 0.9349], ["O", 0.4059, 0.159, 0.8864], ["La", 0.6905, 0.4467, 0.6862], ["O", 0.6245, 0.4781, 0.7331], ["Tm", 0.4674, 0.8466, 0.7449], ["O", 0.2606, 0.5601, 0.9009], ["Tm", 0.9851, 0.8428, 0.931], ["O", 0.2265, 0.5993, 0.8422], ["O", 0.8152, 0.8696, 0.8427], ["O", 0.6416, 0.8463, 0.7663], ["O", 0.4512, 0.1782, 0.7241], ["La", 0.8272, 0.3324, 0.9307], ["Tm", 0.3437, 0.0042, 0.9251], ["Tm", 0.109, 0.1636, 0.6839], ["Tm", 0.6281, 0.6598, 0.7509], ["O", 0.9904, 0.6916, 0.8299], ["O", 0.8062, 0.6719, 0.6597], ["La", 0.5784, 0.1392, 0.8577], ["Tm", 0.0821, 0.4193, 0.8737], ["O", 0.0036, 0.5376, 0.8994], ["Tm", 0.3351, 0.5267, 0.815], ["O", 0.6764, 0.3825, 0.9575], ["O", 0.1784, 0.8404, 0.9558], ["O", 0.3695, 0.3543, 0.833], ["Tm", 0.1695, 0.1811, 0.8088], ["O", 0.7944, 0.8002, 0.7198], ["O", 0.9166, 0.5812, 0.7121], ["O", 0.153, 0.9125, 0.9007], ["O", 0.454, 0.4955, 0.7773], ["O", 0.6301, 0.9597, 0.7121], ["O", 0.0356, 0.0097, 0.961], ["O", 0.1833, 0.5549, 0.7004], ["Tm", 0.6947, 0.1143, 0.6798], ["O", 0.0166, 0.4957, 0.9593], ["Tm", 0.2866, 0.7571, 0.6799], ["O", 0.1487, 0.9985, 0.8321], ["Tm", 0.9473, 0.8495, 0.8107], ["O", 0.9253, 0.1838, 0.6991], ["O", 0.9572, 0.2532, 0.9023], ["Tm", 0.0307, 0.169, 0.9355], ["O", 0.6765, 0.1211, 0.8973], ["O", 0.4971, 0.0349, 0.9586], ["O", 0.6299, 0.8516, 0.8872], ["O", 0.4647, 0.655, 0.7192], ["La", 0.6331, 0.8817, 0.8149], ["Tm", 0.5921, 0.4671, 0.81], ["O", 0.3376, 0.689, 0.7824], ["Tm", 0.3364, 0.4762, 0.9346], ["O", 0.2955, 0.1789, 0.6585], ["Tm", 0.4049, 0.7356, 0.8739], ["O", 0.1715, 0.8375, 0.6595], ["O", 0.4828, 0.4771, 0.9638], ["O", 0.7413, 0.0954, 0.8357], ["O", 0.3137, 0.8741, 0.7174], ["O", 0.2975, 0.1711, 0.7748], ["O", 0.9795, 0.98, 0.6591], ["La", 0.9893, 0.8063, 0.6925], ["O", 0.1615, 0.3426, 0.6567], ["Tm", 0.8854, 0.5643, 0.8656], ["Tm", 0.1741, 0.6583, 0.932], ["O", 0.3958, 0.6791, 0.6555], ["O", 0.4634, 0.9696, 0.6615], ["O", 0.7531, 0.6618, 0.7894]]}, "structure_after_r2scan": {"lattice_angstrom": [[9.567, 5.524, 0.0], [-9.567, 5.524, 0.0], [0.0, 0.0, 45.367]], "sites_fractional": [["Ga", 0.9778, 0.4801, 0.6219], ["Ga", 0.1642, 0.8323, 0.6182], ["Ga", 0.9979, 0.996, 0.6187], ["Ga", 0.1617, 0.3322, 0.6169], ["Ga", 0.3385, 0.6647, 0.6161], ["Ga", 0.3259, 0.1715, 0.6185], ["Ga", 0.5019, 0.5023, 0.6199], ["Ga", 0.6689, 0.8513, 0.6113], ["Ga", 0.4943, 0.9974, 0.6204], ["Ga", 0.6539, 0.3193, 0.6196], ["Ga", 0.8278, 0.6685, 0.6191], ["Ga", 0.8241, 0.1479, 0.6156], ["N", 0.1593, 0.6563, 0.6075], ["N", 0.3307, 0.0027, 0.605], ["N", 0.1595, 0.1647, 0.6033], ["N", 0.3337, 0.4967, 0.6037], ["N", 0.4955, 0.8374, 0.6021], ["N", 0.4969, 0.3345, 0.6046], ["N", 0.663, 0.6745, 0.6048], ["N", 0.8427, 0.999, 0.5995], ["N", 0.6619, 0.1601, 0.6041], ["N", 0.8207, 0.4956, 0.6057], ["N", 0.9978, 0.8294, 0.6043], ["N", 0.9894, 0.3243, 0.6045], ["Ga", 0.1645, 0.6645, 0.5625], ["Ga", 0.3335, 0.001, 0.5619], ["Ga", 0.1655, 0.166, 0.5611], ["Ga", 0.3341, 0.4991, 0.561], ["Ga", 0.4984, 0.8346, 0.5598], ["Ga", 0.4996, 0.3335, 0.5617], ["Ga", 0.6662, 0.6664, 0.5613], ["Ga", 0.8363, 0.0011, 0.5584], ["Ga", 0.6654, 0.166, 0.5612], ["Ga", 0.8315, 0.4992, 0.5623], ["Ga", 0.9995, 0.8332, 0.5615], ["Ga", 0.9988, 0.3328, 0.5614], ["N", 0.0, 0.5, 0.5471], ["N", 0.1667, 0.8333, 0.5471], ["N", 0.0, 0.0, 0.5471], ["N", 0.1667, 0.3333, 0.5471], ["N", 0.3333, 0.6667, 0.5471], ["N", 0.3333, 0.1667, 0.5471], ["N", 0.5, 0.5, 0.5471], ["N", 0.6667, 0.8333, 0.5471], ["N", 0.5, 0.0, 0.5471], ["N", 0.6667, 0.3333, 0.5471], ["N", 0.8333, 0.6667, 0.5471], ["N", 0.8333, 0.1667, 0.5471], ["Ga", 0.0, 0.5, 0.504], ["Ga", 0.1667, 0.8333, 0.504], ["Ga", 0.0, 0.0, 0.504], ["Ga", 0.1667, 0.3333, 0.504], ["Ga", 0.3333, 0.6667, 0.504], ["Ga", 0.3333, 0.1667, 0.504], ["Ga", 0.5, 0.5, 0.504], ["Ga", 0.6667, 0.8333, 0.504], ["Ga", 0.5, 0.0, 0.504], ["Ga", 0.6667, 0.3333, 0.504], ["Ga", 0.8333, 0.6667, 0.504], ["Ga", 0.8333, 0.1667, 0.504], ["N", 0.1667, 0.6667, 0.4899], ["N", 0.3333, 1.0, 0.4899], ["N", 0.1667, 0.1667, 0.4899], ["N", 0.3333, 0.5, 0.4899], ["N", 0.5, 0.8333, 0.4899], ["N", 0.5, 0.3333, 0.4899], ["N", 0.6667, 0.6667, 0.4899], ["N", 0.8333, 1.0, 0.4899], ["N", 0.6667, 0.1667, 0.4899], ["N", 0.8333, 0.5, 0.4899], ["N", 0.0, 0.8333, 0.4899], ["N", 1.0, 0.3333, 0.4899], ["Ga", 0.1667, 0.6667, 0.4467], ["Ga", 0.3333, 1.0, 0.4467], ["Ga", 0.1667, 0.1667, 0.4467], ["Ga", 0.3333, 0.5, 0.4467], ["Ga", 0.5, 0.8333, 0.4467], ["Ga", 0.5, 0.3333, 0.4467], ["Ga", 0.6667, 0.6667, 0.4467], ["Ga", 0.8333, 1.0, 0.4467], ["Ga", 0.6667, 0.1667, 0.4467], ["Ga", 0.8333, 0.5, 0.4467], ["Ga", 0.0, 0.8333, 0.4467], ["Ga", 1.0, 0.3333, 0.4467], ["N", 0.0, 0.5, 0.4326], ["N", 0.1667, 0.8333, 0.4326], ["N", 0.0, 0.0, 0.4326], ["N", 0.1667, 0.3333, 0.4326], ["N", 0.3333, 0.6667, 0.4326], ["N", 0.3333, 0.1667, 0.4326], ["N", 0.5, 0.5, 0.4326], ["N", 0.6667, 0.8333, 0.4326], ["N", 0.5, 0.0, 0.4326], ["N", 0.6667, 0.3333, 0.4326], ["N", 0.8333, 0.6667, 0.4326], ["N", 0.8333, 0.1667, 0.4326], ["Ga", 0.0, 0.5, 0.3895], ["Ga", 0.1667, 0.8333, 0.3895], ["Ga", 0.0, 0.0, 0.3895], ["Ga", 0.1667, 0.3333, 0.3895], ["Ga", 0.3333, 0.6667, 0.3895], ["Ga", 0.3333, 0.1667, 0.3895], ["Ga", 0.5, 0.5, 0.3895], ["Ga", 0.6667, 0.8333, 0.3895], ["Ga", 0.5, 0.0, 0.3895], ["Ga", 0.6667, 0.3333, 0.3895], ["Ga", 0.8333, 0.6667, 0.3895], ["Ga", 0.8333, 0.1667, 0.3895], ["N", 0.1667, 0.6667, 0.3754], ["N", 0.3333, 1.0, 0.3754], ["N", 0.1667, 0.1667, 0.3754], ["N", 0.3333, 0.5, 0.3754], ["N", 0.5, 0.8333, 0.3754], ["N", 0.5, 0.3333, 0.3754], ["N", 0.6667, 0.6667, 0.3754], ["N", 0.8333, 1.0, 0.3754], ["N", 0.6667, 0.1667, 0.3754], ["N", 0.8333, 0.5, 0.3754], ["N", 0.0, 0.8333, 0.3754], ["N", 1.0, 0.3333, 0.3754], ["H", 0.3333, 1.0, 0.3529], ["H", 0.1667, 0.1667, 0.3529], ["H", 0.3333, 0.5, 0.3529], ["H", 0.5, 0.8333, 0.3529], ["H", 0.6667, 0.6667, 0.3529], ["H", 0.6667, 0.1667, 0.3529], ["H", 0.8333, 0.5, 0.3529], ["H", 0.0, 0.8333, 0.3529], ["H", 1.0, 0.3333, 0.3529], ["Ga", 0.0059, 0.5017, 0.9997], ["Ga", 0.1692, 0.8344, 0.9978], ["Ga", 0.0035, 0.9993, 0.0003], ["Ga", 0.1693, 0.337, 0.0013], ["Ga", 0.3373, 0.668, 0.9992], ["Ga", 0.3345, 0.167, 0.0082], ["Ga", 0.4978, 0.4973, 0.0029], ["Ga", 0.6721, 0.8235, 0.9989], ["Ga", 0.5038, 0.0062, 1.0], ["Ga", 0.6708, 0.3421, 0.998], ["Ga", 0.8455, 0.6698, 0.002], ["Ga", 0.8364, 0.1649, 0.999], ["N", 0.172, 0.6709, 0.0138], ["N", 0.3343, 0.9992, 0.0145], ["N", 0.1683, 0.1686, 0.0152], ["N", 0.3344, 0.5026, 0.0156], ["N", 0.5073, 0.8369, 0.0125], ["N", 0.503, 0.3319, 0.0154], ["N", 0.6711, 0.6613, 0.0152], ["N", 0.8344, 0.9968, 0.0135], ["N", 0.6724, 0.1737, 0.013], ["N", 0.8391, 0.5002, 0.0147], ["N", 0.0092, 0.8385, 0.0152], ["N", 0.0004, 0.3317, 0.0144], ["Ga", 0.1672, 0.6672, 0.0565], ["Ga", 0.3328, 0.9972, 0.0578], ["Ga", 0.1649, 0.1669, 0.0582], ["Ga", 0.3329, 0.5009, 0.0578], ["Ga", 0.5012, 0.8334, 0.0561], ["Ga", 0.5027, 0.3347, 0.0583], ["Ga", 0.6679, 0.6669, 0.0575], ["Ga", 0.8328, 0.9995, 0.0566], ["Ga", 0.6683, 0.1686, 0.0562], ["Ga", 0.8342, 0.4997, 0.0571], ["Ga", 0.0017, 0.8341, 0.0574], ["Ga", 0.9992, 0.3333, 0.057], ["N", 0.0, 0.5, 0.0714], ["N", 0.1667, 0.8333, 0.0714], ["N", 0.0, 0.0, 0.0714], ["N", 0.1667, 0.3333, 0.0714], ["N", 0.3333, 0.6667, 0.0714], ["N", 0.3333, 0.1667, 0.0714], ["N", 0.5, 0.5, 0.0714], ["N", 0.6667, 0.8333, 0.0714], ["N", 0.5, 0.0, 0.0714], ["N", 0.6667, 0.3333, 0.0714], ["N", 0.8333, 0.6667, 0.0714], ["N", 0.8333, 0.1667, 0.0714], ["Ga", 0.0, 0.5, 0.1145], ["Ga", 0.1667, 0.8333, 0.1145], ["Ga", 0.0, 0.0, 0.1145], ["Ga", 0.1667, 0.3333, 0.1145], ["Ga", 0.3333, 0.6667, 0.1145], ["Ga", 0.3333, 0.1667, 0.1145], ["Ga", 0.5, 0.5, 0.1145], ["Ga", 0.6667, 0.8333, 0.1145], ["Ga", 0.5, 0.0, 0.1145], ["Ga", 0.6667, 0.3333, 0.1145], ["Ga", 0.8333, 0.6667, 0.1145], ["Ga", 0.8333, 0.1667, 0.1145], ["N", 0.1667, 0.6667, 0.1286], ["N", 0.3333, 1.0, 0.1286], ["N", 0.1667, 0.1667, 0.1286], ["N", 0.3333, 0.5, 0.1286], ["N", 0.5, 0.8333, 0.1286], ["N", 0.5, 0.3333, 0.1286], ["N", 0.6667, 0.6667, 0.1286], ["N", 0.8333, 1.0, 0.1286], ["N", 0.6667, 0.1667, 0.1286], ["N", 0.8333, 0.5, 0.1286], ["N", 0.0, 0.8333, 0.1286], ["N", 1.0, 0.3333, 0.1286], ["Ga", 0.1667, 0.6667, 0.1717], ["Ga", 0.3333, 1.0, 0.1717], ["Ga", 0.1667, 0.1667, 0.1717], ["Ga", 0.3333, 0.5, 0.1717], ["Ga", 0.5, 0.8333, 0.1717], ["Ga", 0.5, 0.3333, 0.1717], ["Ga", 0.6667, 0.6667, 0.1717], ["Ga", 0.8333, 1.0, 0.1717], ["Ga", 0.6667, 0.1667, 0.1717], ["Ga", 0.8333, 0.5, 0.1717], ["Ga", 0.0, 0.8333, 0.1717], ["Ga", 1.0, 0.3333, 0.1717], ["N", 0.0, 0.5, 0.1859], ["N", 0.1667, 0.8333, 0.1859], ["N", 0.0, 0.0, 0.1859], ["N", 0.1667, 0.3333, 0.1859], ["N", 0.3333, 0.6667, 0.1859], ["N", 0.3333, 0.1667, 0.1859], ["N", 0.5, 0.5, 0.1859], ["N", 0.6667, 0.8333, 0.1859], ["N", 0.5, 0.0, 0.1859], ["N", 0.6667, 0.3333, 0.1859], ["N", 0.8333, 0.6667, 0.1859], ["N", 0.8333, 0.1667, 0.1859], ["Ga", 0.0, 0.5, 0.229], ["Ga", 0.1667, 0.8333, 0.229], ["Ga", 0.0, 0.0, 0.229], ["Ga", 0.1667, 0.3333, 0.229], ["Ga", 0.3333, 0.6667, 0.229], ["Ga", 0.3333, 0.1667, 0.229], ["Ga", 0.5, 0.5, 0.229], ["Ga", 0.6667, 0.8333, 0.229], ["Ga", 0.5, 0.0, 0.229], ["Ga", 0.6667, 0.3333, 0.229], ["Ga", 0.8333, 0.6667, 0.229], ["Ga", 0.8333, 0.1667, 0.229], ["N", 0.1667, 0.6667, 0.2431], ["N", 0.3333, 1.0, 0.2431], ["N", 0.1667, 0.1667, 0.2431], ["N", 0.3333, 0.5, 0.2431], ["N", 0.5, 0.8333, 0.2431], ["N", 0.5, 0.3333, 0.2431], ["N", 0.6667, 0.6667, 0.2431], ["N", 0.8333, 1.0, 0.2431], ["N", 0.6667, 0.1667, 0.2431], ["N", 0.8333, 0.5, 0.2431], ["N", 0.0, 0.8333, 0.2431], ["N", 1.0, 0.3333, 0.2431], ["H", 0.3333, 1.0, 0.2656], ["H", 0.1667, 0.1667, 0.2656], ["H", 0.3333, 0.5, 0.2656], ["H", 0.5, 0.8333, 0.2656], ["H", 0.6667, 0.6667, 0.2656], ["H", 0.6667, 0.1667, 0.2656], ["H", 0.8333, 0.5, 0.2656], ["H", 0.0, 0.8333, 0.2656], ["H", 1.0, 0.3333, 0.2656], ["La", 0.8564, 0.0449, 0.7438], ["Tm", 0.6249, 0.2094, 0.7557], ["O", 0.237, 0.2888, 0.9017], ["Tm", 0.1756, 0.0755, 0.8764], ["O", 0.448, 0.0051, 0.771], ["La", 0.6587, 0.802, 0.6794], ["O", 0.1585, 0.3724, 0.7912], ["O", 0.3349, 0.655, 0.9591], ["O", 0.9786, 0.0042, 0.9], ["Tm", 0.3685, 0.0811, 0.6839], ["O", 0.8793, 0.3882, 0.8502], ["O", 0.5276, 0.5635, 0.9044], ["Tm", 0.4343, 0.3839, 0.8761], ["O", 0.0503, 0.2303, 0.8449], ["O", 0.6863, 0.3686, 0.7889], ["O", 0.7232, 0.0028, 0.6473], ["O", 0.261, 0.3496, 0.7167], ["O", 0.0875, 0.8178, 0.7729], ["O", 0.6738, 0.7866, 0.9588], ["O", 0.5185, 0.668, 0.8414], ["O", 0.6568, 0.4891, 0.8553], ["Tm", 0.9672, 0.4143, 0.7029], ["O", 0.5963, 0.2523, 0.6585], ["O", 0.3886, 0.8495, 0.9113], ["Tm", 0.4112, 0.3379, 0.7434], ["O", 0.8395, 0.1542, 0.9578], ["Tm", 0.8695, 0.0689, 0.8686], ["O", 0.9946, 0.4477, 0.7548], ["O", 0.873, 0.6907, 0.9625], ["O", 0.8977, 0.4093, 0.6584], ["La", 0.2264, 0.5122, 0.7494], ["Tm", 0.6922, 0.7172, 0.8731], ["Tm", 0.3398, 0.5013, 0.6813], ["O", 0.9826, 0.044, 0.7851], ["Tm", 0.6772, 0.5879, 0.9418], ["O", 0.1727, 0.3319, 0.9615], ["Tm", 0.2601, 0.9989, 0.7512], ["O", 0.7428, 0.2922, 0.7145], ["O", 0.5224, 0.517, 0.6609], ["La", 0.2312, 0.8063, 0.8163], ["O", 0.1647, 0.0382, 0.7114], ["La", 0.921, 0.3005, 0.8065], ["O", 0.8281, 0.682, 0.9018], ["La", 0.8898, 0.5808, 0.7607], ["O", 0.4439, 0.9151, 0.8429], ["O", 0.7622, 0.1452, 0.773], ["La", 0.6219, 0.9385, 0.9347], ["O", 0.4061, 0.1792, 0.8822], ["La", 0.6942, 0.4592, 0.6864], ["O", 0.6328, 0.4883, 0.7336], ["Tm", 0.4717, 0.8595, 0.7443], ["O", 0.2595, 0.5665, 0.9009], ["Tm", 0.0008, 0.8499, 0.931], ["O", 0.2248, 0.6062, 0.8426], ["O", 0.8185, 0.8789, 0.8407], ["O", 0.6455, 0.8592, 0.7662], ["O", 0.4559, 0.1878, 0.7238], ["La", 0.8297, 0.3435, 0.9313], ["Tm", 0.3891, 0.0316, 0.9216], ["Tm", 0.1113, 0.1734, 0.6841], ["Tm", 0.6331, 0.6728, 0.7503], ["O", 0.9955, 0.703, 0.8305], ["O", 0.8121, 0.6808, 0.6592], ["La", 0.5988, 0.1738, 0.8572], ["Tm", 0.0812, 0.4216, 0.8745], ["O", 0.0037, 0.5425, 0.9], ["Tm", 0.3379, 0.5399, 0.8145], ["O", 0.6788, 0.389, 0.9585], ["O", 0.1799, 0.8452, 0.957], ["O", 0.3727, 0.3681, 0.8312], ["Tm", 0.1752, 0.1937, 0.8079], ["O", 0.797, 0.8138, 0.7184], ["O", 0.9245, 0.593, 0.7105], ["O", 0.1798, 0.9229, 0.9019], ["O", 0.4583, 0.5092, 0.7762], ["O", 0.6352, 0.9734, 0.7112], ["O", 0.0265, 0.0117, 0.9605], ["O", 0.189, 0.565, 0.6998], ["Tm", 0.7016, 0.1375, 0.6802], ["O", 0.0192, 0.5041, 0.9597], ["Tm", 0.293, 0.7677, 0.6795], ["O", 0.1514, 0.0077, 0.8314], ["Tm", 0.9513, 0.857, 0.8088], ["O", 0.9311, 0.1953, 0.7002], ["O", 0.9364, 0.241, 0.9005], ["Tm", 0.0333, 0.1731, 0.9335], ["O", 0.62, 0.1405, 0.9041], ["O", 0.5011, 0.0319, 0.9605], ["O", 0.6457, 0.8754, 0.8862], ["O", 0.473, 0.6713, 0.7176], ["La", 0.6269, 0.8979, 0.8145], ["Tm", 0.5962, 0.4784, 0.8093], ["O", 0.3437, 0.7028, 0.7824], ["Tm", 0.3364, 0.4835, 0.935], ["O", 0.2927, 0.1825, 0.6579], ["Tm", 0.4095, 0.7451, 0.8743], ["O", 0.1728, 0.8428, 0.659], ["O", 0.4832, 0.4777, 0.9635], ["O", 0.7473, 0.1067, 0.8365], ["O", 0.3158, 0.8858, 0.717], ["O", 0.3113, 0.1854, 0.7752], ["O", 0.9769, 0.9878, 0.6589], ["La", 0.9941, 0.8178, 0.692], ["O", 0.1658, 0.3526, 0.6567], ["Tm", 0.8877, 0.574, 0.866], ["Tm", 0.1807, 0.6715, 0.9322], ["O", 0.4036, 0.6893, 0.6549], ["O", 0.468, 0.9759, 0.6613], ["O", 0.7578, 0.6707, 0.7885]]}, "definitions": "The barrier for holes is the channel's valence edge less the insulator's, and that for electrons is the insulator's conduction edge less the channel's. By our own rule, the glass's valence edge passes over one filled level for every 20 anions, which in oxides usually puts it 0.2 to 0.7 eV under the highest, and with nitrogen can put it further. Its conduction edge passes over up to as many empty levels that are spread over fewer than ten atoms.", "run_times": ["r²SCAN and HSE06 on the channel's crystal in our DFT code (4 atoms): 11 s on 16 vCPUs (Intel Xeon).", "melt, quench and vibrations of the glass with PET-MAD, 6 runs (100 atoms): 1,461 to 2,116 s each on 4 vCPUs (AMD EPYC).", "r²SCAN relaxation of the glass in our DFT code, 6 runs (100 atoms): 151 to 669 s each on 16 vCPUs (AMD EPYC, Intel Xeon).", "levels of the glass in our DFT code, once with HSE06 and twice with dielectric-dependent PBE0, 6 runs (100 atoms): 406 to 1,435 s each on 16 vCPUs (Intel Xeon).", "melt and quench of the insulator on the channel with PET-MAD, 10 runs (277 atoms): 900 to 4,886 s each on 16 vCPUs (AMD EPYC).", "r²SCAN relaxation of the stack in our DFT code, 10 runs (367 atoms): 491 to 1,973 s each on 16 vCPUs (AMD EPYC, Intel Xeon)."]}